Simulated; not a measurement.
{"formula": "KBi3O4I2", "space_group": "Amm2", "property": "refractive index and optical absorption", "method": {"name": "r²SCAN with spin–orbit coupling, by independent particles, with the shift that would give HSE06's gap without the coupling, and without excitons, local fields or phonons", "program": "dft", "known_error": "In our tests it missed 15 measured gaps of compounds of Tl, Pb or Bi by 0.4 eV on average, mostly too low, and eight refractive indices were 4% too high."}, "notes": ["Each transition is smeared by 0.1 eV, which limits how well an onset is placed.", "The remaining notes are on the crystal's structure and ground state.", "With spin–orbit coupling a gap in r²SCAN is usually too narrow, so it needn't be nearer the real one than the gap without."], "caution": "The crystal's structure or ground state is in some doubt; see the notes after the results.", "structure": {"cell": {"a": 5.727, "b": 5.721, "c": 13.949}, "sites": [["K", "2a", 0, 0, 0], ["Bi", "2a", 0, 0, 0.3078], ["Bi", "2b", 0.5, 0, 0.4611], ["Bi", "2b", 0.5, 0, 0.8076], ["O", "8f", 0.2631, 0.2363, 0.382], ["I", "2a", 0, 0, 0.6543], ["I", "2b", 0.5, 0, 0.1405]], "relaxed_in": "r²SCAN", "starting_structure": "a calculated one, made by putting other elements into a structure from the Materials Project or the Crystallography Open Database and relaxing it with the learned potential PET-OMat"}, "values": {"refractive_index_at_long_wavelengths": 2.41, "electronic_permittivity": 5.82, "refractive_index_at_589_nm": 2.67, "refractive_index_at_589_nm_by_polarisation": {"along a": 2.76, "along b": 2.78, "along c": 2.44}, "birefringence_at_long_wavelengths": 0.207, "birefringence_at_589_nm": 0.341, "abbe_number": null, "onset_of_direct_absorption_at_1_per_μm_eV": 2.27, "onset_above_band_gap_eV": 0.21, "onset_of_direct_absorption_at_10_per_μm_eV": 2.9, "direct_absorption_at_589_nm_per_μm": 0, "efficiency_of_an_ideal_solar_cell_0.5_μm_thick_by_direct_absorption_percent": 14.7}, "ground_state": {"method": "r²SCAN", "program": "dft", "energy_above_hull_meV_per_atom": 17, "magnetic_order": "none"}, "notes_on_the_results": {"notes": ["Every transition is moved up by 0.47 eV, which without the coupling would make the least direct gap 3.07 eV, as in HSE06. The coupling narrows r²SCAN's least direct gap by 0.80 eV, to 1.80 eV, which the shift makes 2.27 eV. It narrows r²SCAN's band gap by 0.59 eV, and the same change turns the 2.66 eV in HSE06 into 2.06 eV.", "Some polarisation reaches 1 per μm at 2.27 eV, and at 2.53 eV all of them do, a spread of 0.26 eV. By axis, it is first reached at 2.27 eV along a, 2.27 eV along b and 2.53 eV along c.", "Up to 9 eV, the mean ε₂, smoothed by 0.1 eV, has peaks of 6.4 at 4.2 eV, 6.3 at 4.9 eV and 6.0 at 6.8 eV.", "The mean index rises by 0.2004 from 656 to 486 nm, for an Abbe number of 8.3, which doesn't count, since the crystal absorbs at or near those wavelengths.", "Sunlight (AM1.5G) offers 13.2 mA/cm² above the band gap of 2.06 eV, of which a film 500 nm thick on a mirror, with no reflection at its front, absorbs 9.1 by direct transitions. With only the radiative loss of a perfect absorber with that gap, a film's efficiency would be 14.7%.", "Without the coupling, by the same functional and shift, absorption would reach 1 per μm at 3.07 eV, which is 0.41 eV above its band gap of 2.66 eV; the spread between polarisations would be 0.28 eV; the index at 589 nm would be 2.48; the Abbe number would be 11.7; a film's efficiency would be 3.2%.", "The remaining notes are on the crystal's structure and ground state.", "Another structure of this formula, one built by analogy with a form of LiBi₃O₄I₂, in space group Cmcm, lies 6 meV per atom below the crystal.", "Without spin–orbit coupling, a wide gap in r²SCAN of an oxide of Bi is typically within about 10% of the measured edge of absorption."]}, "run_times": {"this_property": ["r²SCAN single point (10 atoms, 160 k-points): 55 s on 4 vCPUs (Intel Xeon).", "HSE06 single point with band energies (10 atoms, 36 k-points, bands at 4 k-points): 14 s on 16 vCPUs (Intel Xeon).", "r²SCAN+SOC single point with band energies (10 atoms, 36 k-points, with a search for the band edges over many further k-points): 19 s on 16 vCPUs (Intel Xeon).", "r²SCAN+SOC single point with independent-particle optics (10 atoms, 75 k-points, 4,800-point k-mesh for the optics, 198 bands): 15 min on 16 vCPUs (Intel Xeon).", "r²SCAN single point with independent-particle optics (10 atoms, 75 k-points, 4,800-point k-mesh for the optics, 99 bands): 4.3 min on 16 vCPUs (Intel Xeon).", "r²SCAN single point with independent-particle optics (10 atoms, 72 k-points, 99 bands, k·p interpolation between the k-points): 2.0 min on 4 vCPUs (Intel Xeon).", "Together these used 5.5 vCPU-hours."]}}